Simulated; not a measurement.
{"formula": "Li2MnSiO4", "space_group": "Pnma", "property": "Bader charges", "method": {"name": "r²SCAN+U (U = 1.7 eV on Mn), with Bader's analysis of the density", "program": "our DFT code", "known_error": "In our tests on over 100 crystals, our DFT code's and VASP's mean charges of an element differed by 0.01 e in the median, and by about 0.3 e at most, in perchlorates, where our DFT code's match a calculation with all the electrons."}, "notes": ["A Bader charge is not an oxidation state: in a salt it's usually smaller, and in an alloy it also counts how the atoms share the space.", "Our own script averages the atoms' charges, and gives any maximum of the density on a bond between two like atoms of a non-metal or metalloid to those atoms.", "The remaining notes are on the crystal's structure and ground state.", "In our tests on oxides of divalent Mn or Ni, the gap in r²SCAN with a U was mostly too narrow, by up to 1.8 eV.", "r²SCAN+U can choose the wrong magnetic order, or give one to a crystal that really has none."], "values": {"mean_charges_e": {"Li": 0.89, "Mn": 1.49, "Si": 3.3, "O": -1.65}, "mean_basin_volumes_Å3": {"Li": 3.0, "Mn": 11.9, "Si": 2.8, "O": 16.0}}, "structure": {"cell": {"a": 10.697, "b": 6.31, "c": 5.009}, "sites": [["Li", "8d", 0.0874, 0.001, 0.1797], ["Mn", "4c", 0.1644, 0.25, 0.6795], ["Si", "4c", 0.3391, 0.25, 0.172], ["O", "4c", 0.1916, 0.25, 0.2674], ["O", "4c", 0.343, 0.25, 0.8453], ["O", "8d", 0.0912, 0.538, 0.7865]], "relaxed_in": "r²SCAN+U (U = 1.7 eV on Mn)", "starting_structure": "a calculated one from the Materials Project"}, "ground_state": {"method": "r²SCAN+U", "program": "our DFT code", "energy_above_hull_meV_per_atom": 0, "magnetic_order": "antiferromagnetic"}, "run_times": {"this_property": ["Our DFT code, r²SCAN+U single point with Bader charges (64 atoms, 60 k-points, spin-polarised): 96 s on 16 vCPUs (AMD EPYC)."]}}